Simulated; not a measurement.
{"formula": "Y4BiTe3", "space_group": "Cmmm", "property": "optical response and colour of a metal", "method": {"name": "r²SCAN+rVV10", "program": "dft", "known_error": "In our tests on 21 metals, its reflectance near 633 nm missed the measured one by 4 percentage points in the median, but by 19 to 28 in copper, TiN and AuAl₂, and in an earlier test by 38 in VN."}, "notes": ["The spectrum is that of independent particles, without local fields or spin–orbit coupling. The free electrons' damping isn't calculated, but taken as 0.1 eV. The transitions between bands are smeared by 0.1 eV, and their lifetimes, which would smooth peaks and dips, are left out.", "A reflectance is a flat surface's at normal incidence, and the colour is that of its mirror reflection in daylight. They and ε are means over polarisations. The film is free-standing and has that mean ε, and the sunlight is AM1.5G. The sphere is far smaller than the wavelength, and a value for a range is a mean over photon energy. The dip is the lowest clear local minimum from 390 to 750 nm, and its place is only rough.", "The lowest plasmon is taken as the first energy at which ε₁ rises through zero with an ε₂ under 2, or under 5 if that zero is sharp. The strongest peak of energy loss can lie far higher. Over 8 eV ε₁ often grazes zero, so the plasmon can be many eV wide, and another zero could have counted. Its energy hasn't been tested against measurement."], "structure": {"cell": {"a": 8.721, "b": 12.363, "c": 4.372}, "sites": [["Y", "4g", 0.25, 0, 0], ["Y", "4j", 0, 0.2495, 0.5], ["Bi", "2c", 0.5, 0, 0.5], ["Te", "2d", 0, 0, 0.5], ["Te", "4e", 0.25, 0.25, 0]], "relaxed_in": "r²SCAN+rVV10", "starting_structure": "a calculated one from the Alexandria database"}, "values": {"unscreened_plasma_energy_of_free_electrons_eV": 4.64, "polarisation_of_plasmon_and_onset": "none, as they are those of the mean ε", "lowest_plasmon_eV": 15.72, "interband_onset_eV": null, "reflectance_percent": {"450 nm": 27, "550 nm": 23, "633 nm": 19, "650 nm": 18}, "permittivity_at_633_nm": {"ε1": 3.1, "ε2": 3.7}, "dip_in_reflectance": {"wavelength_nm": 690, "reflectance_percent": 17}, "interband_ε2": {"0.5 eV": 11, "0.75 eV": 3.1, "1 eV": 2.0, "1.25 eV": 1.7, "1.5 eV": 1.9, "2 eV": 3.5, "3 eV": 6.6, "5 eV": 9.2}, "colour_CIELAB": {"L*": 54, "a*": -2, "b*": -8, "C*": 8}, "sunlight_absorbed_by_an_opaque_piece_percent": 52, "daylight_through_a_10_nm_film_percent": 62, "width_of_hyperbolic_range_eV": 0.0, "absorption_of_a_small_sphere_in_water_um2_per_um3": {"400 to 700 nm": 14, "700 to 1350 nm": 23}, "mean_interband_ε2_from_800_to_2500_nm": 2.9}, "ground_state": {"method": "r²SCAN+rVV10", "program": "dft", "energy_above_hull_meV_per_atom": 18, "magnetic_order": "none"}, "notes_on_the_results": {"notes": ["The free electrons' plasma energy is 4.64 eV (4.6 along a, 4.6 along b and 4.7 along c). The mean ε₁ first rises through zero at 1.66 eV, but with an ε₂ of 2.7 that is too damped to count as a plasmon. With such a loss a zero counts only if its width is under a fifth of its energy, and this one's width is 0.37 eV. The lowest zero that is sharp, or has little loss, is the plasmon at 15.72 eV.", "Up to 8 eV, the mean ε₂ of the transitions between bands has local peaks of 9.3 at 4.4 eV and 6.7 at 7.6 eV. It is already over 1 at 0.3 eV, the lowest energy that is looked at, so no onset is given. A clear window, in which it stays under 1 just above the plasmon, is looked for only where the plasmon lies under 5 eV.", "Between 0.5 and 5 eV, a small sphere of it in water absorbs with its most prominent peak at 1.46 eV, where its cross-section for each volume is 60 μm² per μm³ and ε is −3.6 + 2.5i for the polarisation that absorbs most. The sphere's plasmon needs ε₁ near −3.5 and a small ε₂.", "From 5.74 eV to 6.07 eV, ε₁ is negative for one polarisation and positive for another. But to count as hyperbolic it has to be larger in size than ε₂ in both, and no such range is 0.05 eV wide. Within that stretch it comes nearest at 5.99 eV, where ε is −0.42 + 8.3i along a, 0.44 + 8.4i along b and −0.33 + 7.9i along c."]}, "run_times": {"this_property": ["r²SCAN+rVV10 single point with independent-particle optics (8 atoms, 250 k-points, 140 bands, k·p interpolation between the k-points): 2.0 min on 4 vCPUs (AMD EPYC)."]}}